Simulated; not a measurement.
{"series": "Adatoms on Cu(111) with Ni in a quarter of its top layer", "what_changes": "the adatom", "about": "These values are gathered from the members' own records, and the series may have further members that aren't given here. A pair of members is compared in the methods that have both. The methods disagree on it if two put it in opposite orders, each by more than any stated margin, and it's otherwise too close to tell if one is within that margin. Signs are counted likewise. A percentage is null where the mean size is within the margin. Agreement between methods doesn't show that they're right.", "quantities": [{"quantity": "barrier for hopping, in the easiest direction, in eV", "methods_and_checks": ["Plane-wave PAW in the DFT code. Sites and paths were searched on a learned potential that was corrected to each member's first method, and were converged in every semilocal one, while any hybrid's values are single points. A barrier for hopping is the highest saddle on the lowest route that was found from the adatom's lowest site to a copy of it, less that site's energy. On flat faces, mostly of metals, r²SCAN+rVV10's barriers have a median error of 26% against 87 measurements, which misses our mark of 20%. No strained, capped, alloyed or partly covered metal was among them."], "members": [{"member": "Co", "r²SCAN+rVV10": 0.312, "PBEsol": 0.412, "RPBE": 0.331}, {"member": "Cu", "r²SCAN+rVV10": 0.198, "PBEsol": 0.195, "RPBE": 0.182}, {"member": "Mo", "r²SCAN+rVV10": 0.381, "PBEsol": 0.538, "RPBE": 0.417}, {"member": "Ru", "r²SCAN+rVV10": 0.577, "PBEsol": 0.558, "RPBE": 0.541}, {"member": "W", "r²SCAN+rVV10": 0.699, "PBEsol": 0.838, "RPBE": 0.706}], "agreement": {"margin": 0.02, "all methods": {"on_each_member's_sign": {"agree": 5, "disagree": 0}, "on_each_pair's_order": {"agree": 9, "disagree": 0, "too_close_to_tell": 1}}, "PBEsol against r²SCAN+rVV10": {"on_each_member's_sign": {"agree": 5, "disagree": 0}, "on_each_pair's_order": {"agree": 9, "disagree": 0, "too_close_to_tell": 1}, "mean_difference": 0.0748, "mean_absolute_difference_as_percent_of_the_mean_size": 19.3, "mean_absolute_difference_in_changes_between_members_as_percent_of_their_mean_size": 39.0}, "RPBE against r²SCAN+rVV10": {"on_each_member's_sign": {"agree": 5, "disagree": 0}, "on_each_pair's_order": {"agree": 10, "disagree": 0}, "mean_difference": 0.002, "mean_absolute_difference_as_percent_of_the_mean_size": 5.3, "mean_absolute_difference_in_changes_between_members_as_percent_of_their_mean_size": 14.1}}}, {"quantity": "adsorption energy, in eV", "methods_and_checks": ["Plane-wave PAW in the DFT code. Sites and paths were searched on a learned potential that was corrected to each member's first method, and were converged in every semilocal one, while any hybrid's values are single points. An adsorption energy is from the clean slab and the free atom, and is negative where the atom binds. Against 26 measured adsorption energies of metal atoms, nearly all on metals, r²SCAN+rVV10's median error is 26% (0.53 eV; always guessing the measured median gives 15%), and it binds too strongly in 21. That misses our mark of 10%."], "members": [{"member": "Co", "r²SCAN+rVV10": -3.365, "PBEsol": -3.641, "RPBE": -2.625}, {"member": "Cu", "r²SCAN+rVV10": -3.265, "PBEsol": -3.197, "RPBE": -2.399}, {"member": "Mo", "r²SCAN+rVV10": -2.894, "PBEsol": -3.395, "RPBE": -2.404}, {"member": "Ru", "r²SCAN+rVV10": -3.939, "PBEsol": -4.365, "RPBE": -3.181}, {"member": "W", "r²SCAN+rVV10": -3.823, "PBEsol": -4.453, "RPBE": -3.286}], "agreement": {"margin": 0.02, "all methods": {"on_each_member's_sign": {"agree": 5, "disagree": 0}, "on_each_pair's_order": {"agree": 8, "disagree": 2}}, "PBEsol against r²SCAN+rVV10": {"on_each_member's_sign": {"agree": 5, "disagree": 0}, "on_each_pair's_order": {"agree": 8, "disagree": 2}, "mean_difference": -0.353, "mean_absolute_difference_as_percent_of_the_mean_size": 11.0, "mean_absolute_difference_in_changes_between_members_as_percent_of_their_mean_size": 61.2}, "RPBE against r²SCAN+rVV10": {"on_each_member's_sign": {"agree": 5, "disagree": 0}, "on_each_pair's_order": {"agree": 8, "disagree": 1, "too_close_to_tell": 1}, "mean_difference": 0.678, "mean_absolute_difference_as_percent_of_the_mean_size": 19.6, "mean_absolute_difference_in_changes_between_members_as_percent_of_their_mean_size": 36.7}}}]}